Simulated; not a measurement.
{"formula": "V2NiRh5", "space_group": "I4/mmm", "property": "pair of antisites", "of": {"defect": "Ni and Rh on each other's sites", "charge": 0}, "method": {"name": "r²SCAN supercell, relaxed in a fixed cell", "program": "dft", "known_error": "It wasn't checked against measurement; in our tests larger cells changed it by up to 0.52 eV, and may change it by more where the two atoms aren't neighbours or leave their sites."}, "notes": ["Two nearby atoms of unlike elements, from among Ni, Rh and V, were exchanged in a ferromagnetic supercell of 64 atoms that repeats every 10.5 Å, and all atoms were relaxed in the fixed cell.", "An element's sites are numbered in the order in which the structure lists them.", "The remaining notes are on the crystal's structure and ground state.", "r²SCAN can give a metal moments that are too large, or that the real one lacks, and can choose the wrong order."], "values": {"energy_to_exchange_two_nearby_atoms_eV": -0.28}, "structure": {"cell": {"a": 5.338, "c": 7.356}, "sites": [["V", "4c", 0, 0.5, 0], ["Ni", "2a", 0, 0, 0], ["Rh", "2b", 0, 0, 0.5], ["Rh", "8f", 0.25, 0.25, 0.25]], "relaxed_in": "r²SCAN", "starting_structure": "a calculated one from the Alexandria database"}, "ground_state": {"method": "r²SCAN", "program": "dft", "energy_above_hull_meV_per_atom": 26, "magnetic_order": "ferromagnetic"}, "notes_on_the_results": {"notes": ["The cheapest pair is Ni–Rh1 (3.68 Å), whose exchange takes −0.28 eV. Since that is below zero, the crystal is lower with some atoms exchanged than in this order.", "The mean distance to the atoms that were nearest to each site goes from 2.65 to 2.68 Å with Rh on Ni's site (4 V and 8 Rh) and from 2.65 to 2.61 Å with Ni on Rh1's site (4 V and 8 Rh).", "The exchanged atoms' moments: Ni +0.2 μB, against +0.5 on its own site. Each is counted in a sphere whose size follows the atom's shortest bond, so part of a change can come from that. It changes the crystal's net moment by −0.57 μB.", "A learned potential (PET-OMat) gave DFT its first guesses, and found no other low minimum by pushing the atoms around this pair, leaving aside any in which it goes back. Also relaxed: Ni–Rh1 (3.77 Å), 0.08 eV higher; Ni–Rh2 (2.63 Å), 0.21 eV higher. Part of that comparison is only on the relaxation's coarser k-points. Further pairs were relaxed only with that potential, which puts Ni–V (2.67 Å), Rh1–V (2.67 Å) and Rh2–V (2.63 Å) higher, though it can misrank them."]}, "run_times": {"this_property": ["The learned potential PET-OMat, relaxations of a supercell with an antisite pair (64 atoms, 6 defect positions): 22 s on 16 vCPUs (Intel Xeon).", "r²SCAN relaxation in a fixed cell, 4 runs (64 atoms, 3×3×3 k-mesh, spin-polarised): from 77 s (4 steps) to 4.2 min (3 steps) on 16 vCPUs, summing to 9.8 min.", "r²SCAN single point, 15 runs (spin-polarised): from 24 s (8 atoms, 1,536 k-points) to 21 min (64 atoms, 192 k-points) on 16 vCPUs, summing to 60 min.", "r²SCAN single point (8 atoms, 6×6×6 k-mesh, spin-polarised): 17 s on 4 vCPUs (Intel Xeon).", "Together these used 19 vCPU-hours.", "Its runs, timed or not, include those on the perfect crystal."]}}